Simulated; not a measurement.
{"property": "how strain changes a hop's barrier", "host": "In0.5Ga0.5As ordered in (001) planes", "formula": "InGaAs2", "defect": "an interstitial He", "symbol": "He_i", "method": "Plane-wave PAW DFT, in a supercell of 256 sites with one k-point away from Γ, Gaussian smearing of 0.01 eV and no symmetry, at 0 K and without vibrations, dispersion or spin–orbit coupling. The starts are the lowest form and the highest saddle of the lowest path for long-range travel that a search with elastic bands had found in r²SCAN, without strain and with an older build. r²SCAN relaxed the atoms to 0.005 eV/Å without strain, and to 0.01 at each strain of the series. The saddle, to twice those forces, came from a minimum-mode search that tested its curvature and order once but not its ends, and was mostly followed by relaxations across that mode and our own Newton steps along it. HSE06 and PBEsol each moved the atoms again, without strain. Each method has its own lattice and elastic constants, and its cutoff's middle is 450 eV in r²SCAN, 390 eV in HSE06 and 390 eV in PBEsol. Each relaxed cell was searched for lower electronic states. A strained one starts from the unstrained structure and magnetic order, so another form may come lower under strain. Dipoles come from the stress less the perfect supercell's, averaged over the defect's own symmetry.", "known_error": "This kind missed its check against measurements. The main methods missed five measured migration volumes, all small, by 93% of their mean size on average. Only one was in a host with a gap, germanium, where r²SCAN has the right sign but over twice the size. No saddle's anisotropy was checked. A migration volume can depend on the supercell's size, mostly in oxides and Ge. In r²SCAN a larger supercell changed 13 of 77 migration volumes by over 10% and 0.5 Å³, with a median of 19% among those. Ten of them were among the 32 in oxides, and two among the five in Ge.", "definitions": "Strain and stress are positive in tension. The conventional cell's a lies along x and its b in the plane of x and y, and tensors are listed as xx, yy, zz, yz, xz and xy. The elastic dipole is minus the formation energy's slope in the strain, with the atoms' chemical potentials fixed. The relaxation volume is that energy's slope in the pressure, where 1 Å³ is 6.24 meV/GPa. It's the crystal's change of volume at a fixed number of sites. An atom's listed neighbours are only its nearest, and may leave out bonds that are over about a tenth longer. This ordered cell's [1 0 0] is zinc blende's [1 1 0]. The barrier is the saddle's energy over the lowest form's, which needn't lie beside it, and leaves out the defect's formation. The migration dipole is the saddle's less the mean over the lowest form's orientations, and a positive migration volume means that pressure raises the barrier. Under biaxial strain the crystal is a film on the named plane with a free face, and under uniaxial stress a bar along the named direction with free sides, both by linear elasticity. Slopes are for the printed orientation under each equivalent plane or direction. The series takes at each sign the one that lowers the energy most, as if the defect could turn, and does so for the form and the saddle separately, so it gives the easiest copy of this hop, which needn't be enough for long-range travel. The barrier's slopes hold only while a strain splits the lowest form's orientations by less than kT.", "notes": ["Another form lay within 0.15 eV of the lowest, and could fall below it under strain.", "This charge needn't be the stable one at a given Fermi level.", "Without strain, one such path runs only within one plane, or any equivalent one, and the search found none as low that spreads further."], "host_crystal": {"space_group": "P-4m2", "a_b_c_Å": {"r²SCAN": [4.153, 4.153, 5.922], "HSE06": [4.16, 4.16, 5.926], "PBEsol": [4.144, 4.144, 5.903]}, "volume_per_atom_Å3": {"r²SCAN": 25.54, "HSE06": 25.64, "PBEsol": 25.35}, "bulk_modulus_GPa": {"r²SCAN": 64, "HSE06": 64, "PBEsol": 61}, "elastic_constants_in_r²SCAN_GPa": {"C11": 118, "C12": 25, "C13": 48, "C33": 99, "C44": 46, "C66": 24}, "band_gap_eV": {"r²SCAN": 0.3, "HSE06": 0.61}, "gap_under_pressure_meV_per_GPa": {"r²SCAN": 96.0, "HSE06": 103.9}}, "lowest_form": {"charge": 0, "net_spin_μB": 0, "structure_in_r²SCAN": {"point_group_within_0.04_Å": "mm2", "in_words": "One He lies between the sites, with 2 Ga at 2.60 Å, 2 In at 2.61 Å and 6 As at 2.88 to 3.05 Å.", "nearest_atoms_Å": ["He 0.00 0.00 0.00", "Ga 0.00 2.11 1.52", "Ga 0.00 -2.11 1.52", "In 2.14 0.00 -1.50", "In -2.14 0.00 -1.50", "As 0.00 0.00 2.88", "As 2.08 2.08 0.13", "As -2.08 2.08 0.13", "As 2.08 -2.08 0.13", "As -2.08 -2.08 0.13", "As 0.00 0.00 -3.05"]}, "Bader_charges_and_volumes_in_r²SCAN": "He -0.07 e and 6.6 Å³; the perfect host's As -0.80 e and 30.9 Å³; the perfect host's Ga +0.78 e and 17.3 Å³; the perfect host's In +0.83 e and 22.9 Å³", "elastic_dipole_eV": {"r²SCAN": [2.0, 1.4, 1.7, 0.0, 0.0, 0.0], "HSE06": [1.9, 1.4, 1.6, 0.0, 0.0, 0.0], "PBEsol": [1.8, 1.3, 1.5, 0.0, 0.0, 0.0]}, "relaxation_volume_Å3": {"r²SCAN": 4.2, "HSE06": 4.1, "PBEsol": 4.0}}, "saddle": {"charge": 0, "net_spin_μB": 0, "structure_in_r²SCAN": {"point_group_within_0.04_Å": "m", "in_words": "One He lies between the sites, with 1 Ga at 2.51 Å, 2 In at 2.53 Å and 3 As at 2.54 to 2.60 Å.", "nearest_atoms_Å": ["He 0.00 0.00 0.00", "Ga 1.06 0.00 -2.27", "In -1.07 -2.16 0.77", "In -1.07 2.16 0.77", "As 1.01 -2.15 -0.91", "As 1.01 2.15 -0.91", "As -1.12 0.00 2.35"]}, "Bader_charges_and_volumes_in_r²SCAN": "He -0.07 e and 6.7 Å³", "elastic_dipole_eV": {"r²SCAN": [1.0, 4.1, 2.5, 0.0, -1.8, 0.0], "HSE06": [1.1, 4.1, 2.5, 0.0, -1.7, 0.0], "PBEsol": [1.0, 3.8, 2.3, 0.0, -1.6, 0.0]}, "relaxation_volume_Å3": {"r²SCAN": 6.4, "HSE06": 6.4, "PBEsol": 6.2}}, "hop": {"largest_moves_between_its_ends": "He by (2.1, 0.0, 1.5) Å", "barrier_eV": {"r²SCAN": 0.48, "HSE06": 0.47, "PBEsol": 0.43}, "migration_dipole_eV": {"r²SCAN": [-0.7, 2.5, 0.9, 0.0, -1.8, 0.0], "HSE06": [-0.6, 2.4, 0.8, 0.0, -1.7, 0.0], "PBEsol": [-0.6, 2.3, 0.8, 0.0, -1.6, 0.0]}, "migration_volume_Å3": {"r²SCAN": 2.2, "HSE06": 2.2, "PBEsol": 2.2}, "slopes_of_the_barrier": {"meV_per_%_of_biaxial_strain": {"(0 0 1)": {"r²SCAN": -10, "HSE06": -11, "PBEsol": -9}}, "meV_per_%_of_strain_under_uniaxial_stress": {"[1 0 0]": {"r²SCAN": 11, "HSE06": 10, "PBEsol": 11}, "[0 1 0]": {"r²SCAN": -21, "HSE06": -21, "PBEsol": -20}}}, "classical_rates_with_an_assumed_prefactor_of_1e13_per_s": {"at_400_°C": {"log10_of_hops_per_s": {"r²SCAN": 9.4, "HSE06": 9.5, "PBEsol": 9.8}, "factor_at_1_GPa_of_pressure": {"r²SCAN": 0.79, "HSE06": 0.79, "PBEsol": 0.79}, "range_of_the_methods_in_decades": 0.4}}}, "agreement_of_the_methods": "Each of the defect's volumes and slopes has 3 methods. Of the 6 that aren't close to zero, they agree on every sign, and their range is a median 5% of the largest size.", "series_in_r²SCAN": {"hydrostatic_pressure": {"volume_change_%": [-1.5, 0.0, 1.5], "pressure_GPa": [1.0, 0.0, -0.92], "lowest_form": {"change_in_formation_energy_meV": [26, 0, -25], "mean_distance_from_He_to_its_2_nearest_Ga_Å": [2.586, 2.599, 2.612]}, "saddle": {"change_in_formation_energy_meV": [39, 0, -38], "mean_distance_from_He_to_its_1_nearest_Ga_Å": [2.494, 2.507, 2.52]}, "barrier_eV": [0.495, 0.482, 0.469]}, "biaxial_strain_on_(0 0 1)": {"strain_%": [-2.0, -1.0, 0.0, 1.0, 2.0], "stress_GPa": [-2.09, -1.0, 0.0, 0.94, 1.8], "volume_change_per_unit_strain": 1.04, "lowest_form": {"change_in_formation_energy_meV": [42, 19, 0, -16, -29], "mean_distance_from_He_to_its_2_nearest_Ga_Å": [2.579, 2.589, 2.599, 2.609, 2.62]}, "saddle": {"change_in_formation_energy_meV": [57, 28, 0, -27, -53], "mean_distance_from_He_to_its_1_nearest_Ga_Å": [2.536, 2.521, 2.507, 2.492, 2.478]}, "barrier_eV": [0.496, 0.49, 0.482, 0.471, 0.458]}, "uniaxial_stress_along_[1 0 0]_unless_another_is_named": {"strain_%": [-1.0, 0.0, 1.0], "stress_GPa": [-0.98, 0.0, 0.93], "volume_change_per_unit_strain": 0.51, "lowest_form": {"direction": ["[0 1 0]", null, "[1 0 0]"], "change_in_formation_energy_meV": [6, 0, -11], "mean_distance_from_He_to_its_2_nearest_Ga_Å": [2.591, 2.599, 2.6]}, "saddle": {"direction": ["[1 0 0]", null, "[0 1 0]"], "change_in_formation_energy_meV": [-2, 0, -29], "mean_distance_from_He_to_its_1_nearest_Ga_Å": [2.51, 2.507, 2.496]}, "barrier_eV": [0.473, 0.482, 0.464]}}, "run_times": ["r²SCAN relaxation and search for lower states of the perfect supercell, in the DFT code (256 atoms): 312 s on 32 vCPUs (AMD EPYC).", "r²SCAN relaxation and search for lower states, in the DFT code (257 atoms): 1,781 s on 32 vCPUs (Intel Xeon).", "r²SCAN relaxations and searches for lower states under strain of the perfect supercell, in the DFT code, 4 runs (256 atoms): 576 to 941 s each on 32 vCPUs (AMD EPYC).", "r²SCAN relaxations and searches for lower states under strain, in the DFT code (257 atoms): 3,442 s on 32 vCPUs (AMD EPYC).", "r²SCAN saddle search and search for lower states, in the DFT code (257 atoms): 1,786 s on 32 vCPUs (AMD EPYC).", "r²SCAN saddle searches and searches for lower states under strain, in the DFT code (257 atoms): 4,038 s on 32 vCPUs (Intel Xeon).", "HSE06 relaxation and search for lower states of the perfect supercell, in the DFT code (256 atoms): 104 s on one H200.", "HSE06 relaxation and search for lower states, in the DFT code (257 atoms): 105 s on one H100.", "HSE06 saddle search and search for lower states, in the DFT code (257 atoms): 117 s on one H100.", "PBEsol relaxation and search for lower states of the perfect supercell, in the DFT code (256 atoms): 207 s on 32 vCPUs (AMD EPYC).", "PBEsol relaxation and search for lower states, in the DFT code (257 atoms): 433 s on 32 vCPUs (Intel Xeon).", "PBEsol saddle search and search for lower states, in the DFT code (257 atoms): 409 s on 32 vCPUs (Intel Xeon)."]}